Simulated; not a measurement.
{"formula": "YCd3", "space_group": "Cmcm", "property": "electron–phonon coupling and superconductivity", "method": {"name": "Harmonic phonons and their coupling to the electrons by linear response in r²SCAN, without spin–orbit coupling, and then the isotropic Eliashberg equations, with an assumed μ* of 0.13, the conventional value (arXiv:cond-mat/9604124), which we take at the phonons' root mean square energy", "program": "dft", "known_error": "In our tests on 39 superconductors it gave 0.3 to 5.5 times the measured transition temperature, and typically 1.3 times, on 20 its λ was typically 1.5 times the value inferred from experiment, and a few metals that hardly superconduct, or don't, got transitions of up to 12 K."}, "notes": ["The mesh of phonons stands for a supercell 12 Å wide. The electrons' smearing of 0.4 eV, with which the phonons were calculated, can hide a weak charge-density wave. For the sums over the Fermi surface, the phonons and their coupling were interpolated onto a much denser mesh.", "With an eighth of the points on the mesh for the Fermi surface, λ comes out within 1%. The full mesh's density of states is within 3% of the converged one. The phonons' own mesh wasn't refined. At q = (0.5, 0.5, 0) and q = (0.5, 0.5, 0.5) in the reciprocal axes of the cell that is given, where a distortion would double the primitive cell, the phonons are merely interpolated, so an instability there could be missed.", "A transition temperature of zero means that none was found down to 0.1 K."], "caution": "Some of these results are doubtful; see the notes after them.", "values": {"electron_phonon_coupling_lambda": 0.35, "lambda_by_the_element_that_moves": {"Y": 0.08, "Cd": 0.26}, "three_lowest_branches_share_of_lambda_percent": 24, "most_strongly_coupled_share_of_the_zone_that_gives_half_of_lambda_percent": 46, "superconducting_temperature_K": 0.0, "superconducting_temperature_at_other_mu_star_K": {"0.10": 0.16, "0.16": 0}, "superconducting_temperature_anisotropic_K": 0.0, "sommerfeld_coefficient_with_phonon_enhancement_mJ_per_K2_per_mol_of_formula_units": 5.5, "states_of_both_spins_at_fermi_level_per_eV_per_atom": 0.43, "plasma_energy_eV": 4.7, "root_mean_square_fermi_speed_1e6_m_per_s": 0.67, "coupling_weighted_logarithmic_mean_phonon_energy_meV": 9.7, "coupling_weighted_root_mean_square_phonon_energy_meV": 12, "lambda_times_mean_square_phonon_energy_meV2": 48, "phonon_energy_below_which_half_of_lambda_lies_meV": 9.5, "highest_phonon_energy_meV": 20}, "structure": {"cell": {"a": 7.044, "b": 10.934, "c": 4.845}, "sites": [["Y", "4c", 0, 0.1389, 0.25], ["Cd", "4c", 0, 0.6732, 0.25], ["Cd", "8g", 0.2153, 0.4076, 0.25]], "relaxed_in": "r²SCAN", "starting_structure": "a measured one from the Crystallography Open Database"}, "ground_state": {"method": "r²SCAN", "program": "dft", "energy_above_hull_meV_per_atom": 0, "magnetic_order": "none"}, "notes_on_the_results": {"notes": ["The density of states is averaged over much less than 0.1 eV, and a mean over that range differs from it."]}, "run_times": {"this_property": ["r²SCAN single point, 2 runs (8 atoms): 6 s (75 k-points) and 21 s (480 k-points) on 4 vCPUs (AMD EPYC).", "r²SCAN relaxation (8 atoms, 192 k-points, 5 steps): 11 s on 16 vCPUs (AMD EPYC).", "r²SCAN DFPT electron–phonon coupling with its ground state, Boltzmann resistivity and Eliashberg equations (8 atoms, 216 k-points, 8-point q-mesh, 4,096-point fine k- and q-mesh): 36 min on 60 vCPUs (Intel Xeon).", "Together these used 36 vCPU-hours."]}}